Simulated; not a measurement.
{"formula": "La3Ga2CrO9", "space_group": "P-3m1", "property": "relaxed structure and formation energy", "method": {"name": "r²SCAN+U (U = 1 eV on Cr)", "program": "dft", "known_error": "On oxides and halides with a U in our tests, it missed measured formation enthalpies by 0.03 eV per atom and volumes by 1% on average. Its competing phases and elements may have used any of our builds. Put on one zero, their energies agreed within 0.13 meV per atom in nine of ten, but about one magnetic run in fifty ended in another state."}, "notes": ["A learned potential took the relaxation's first steps, and DFT finished it. No distortion of lower symmetry was looked for, except any that an order of spins or orbitals brings, so the crystal may be unstable against one.", "The hull is built from a list of measured and predicted phases of these elements, in the same method. Most of those were relaxed by a learned potential and then loosely by DFT, which in a few left the potential's cell as it was.", "The energies of the metals with a U, and of O₂, F₂ and Cl₂, each have a shift that is fitted to measured formation enthalpies.", "A label such as La1 counts that element's sites, in the structure's order.", "Our list of phases has no other structure of this formula, so none was compared.", "Its gap is called direct or indirect in the zone of the magnetic cell, which is twice as large as the crystal's primitive cell and folds its bands.", "In our tests on oxides, the gap in r²SCAN with a U missed measured ones by 0.5 eV on average, and was about as often too wide as too narrow.", "r²SCAN+U can choose the wrong magnetic order, or give one to a crystal that really has none."], "values": {"formation_energy_eV_per_atom": -3.06, "energy_above_hull_meV_per_atom": 42, "band_gap_eV": 2.64, "gap_is_direct": false, "least_direct_gap_eV": 2.86, "density_g_per_cm3": 7.14, "volume_Å3_per_atom": 11.67, "magnetic_order": "antiferromagnetic", "kind_of_order_is_decided_in_this_method": true, "net_moment_μB_per_formula_unit": 0.0, "dimensions_of_bonding": 3, "is_polar": false, "nearest_neighbours_Å": {"Cr–O": 1.94, "Ga–O": 1.94, "La–O": 2.73}, "neighbours": {"La1": "12 O at 2.74 Å [LaO₁₂ cuboctahedron]", "La2": "12 O (3 at 2.73, 6 at 2.74 and 3 at 2.75 Å) [LaO₁₂ cuboctahedron]", "Ga": "6 O at 1.94 Å [GaO₆ octahedron]", "Cr": "6 O at 1.94 Å [CrO₆ octahedron]", "O1": "2 Ga at 1.94 Å (180° apart) and 4 La (2 at 2.74 and 2 at 2.75 Å)", "O2": "1 Ga at 1.94 Å, 1 Cr at 1.94 Å (Ga–O–Cr 180°) and 4 La (1 at 2.73 and 3 at 2.74 Å)"}, "shortest_distances_of_other_pairs_Å": {"La–Ga": 3.36, "La–Cr": 3.36, "La–La": 3.87, "Ga–Ga": 3.87, "Ga–Cr": 3.88}, "lowest_mixture_of_other_formulas": [{"formula": "LaGaO3", "space_group": "Pnma", "share_of_atoms": 0.667, "formation_energy_eV_per_atom": -3.054, "structure_is_from": "the Materials Project"}, {"formula": "LaCrO3", "space_group": "Pnma", "share_of_atoms": 0.333, "formation_energy_eV_per_atom": -3.199, "structure_is_from": "the Materials Project"}], "energy_above_that_mixture_meV_per_atom": 42}, "structure": {"cell": {"a": 5.485, "c": 6.718}, "sites": [["La", "1a", 0, 0, 0], ["La", "2d", "1/3", "2/3", 0.3347], ["Ga", "2d", "1/3", "2/3", 0.8342], ["Cr", "1b", 0, 0, 0.5], ["O", "3e", 0.5, 0, 0], ["O", "6i", 0.1671, 0.8329, 0.6671]], "relaxed_in": "r²SCAN+U (U = 1 eV on Cr)", "before_relaxation": {"source": "a calculated one from the Alexandria database", "space_group": "P-3m1", "cell": {"a": 5.538, "c": 6.782}, "sites": [["La", "1a", 0, 0, 0], ["La", "2d", "1/3", "2/3", 0.3342], ["Ga", "2d", "1/3", "2/3", 0.8342], ["Cr", "1b", 0, 0, 0.5], ["O", "3e", 0.5, 0, 0], ["O", "6i", 0.1674, 0.8326, 0.6674]]}}, "notes_on_the_results": {"notes": ["Through its 12 O, La1 shares faces with 6 La, 6 Ga and 2 Cr, and corners with 12 La. Through its 12 O, La2 shares faces with 6 La, 5 Ga and 3 Cr, and corners with 12 La. Through its 6 O, Ga shares faces with 8 La, and corners with 3 Ga (Ga–O–Ga 180°) and 3 Cr. Through its 6 O, Cr shares faces with 8 La, and corners with 6 Ga.", "The formation energy is relative to double hcp La, α-Ga, Cr's fitted energy and O₂'s fitted energy.", "Occupations of the d shells' natural orbitals, out of 1 for each spin, with U = 1 eV on Cr: Cr, majority 0.98 × 3, 0.30 × 2 and minority 0.25 × 2, 0.11 × 3."]}, "run_times": {"relaxation_and_ground_state": ["The learned potential PET-OMat, first guess at the structure, which DFT may not use (15 atoms): 9 s on 4 vCPUs (Intel Xeon).", "r²SCAN+U single point, 4 runs: from 11 s (15 atoms, 72 k-points, light settings) to 17 s (30 atoms, 36 k-points, spin-polarised, light settings) on 4 vCPUs (AMD EPYC), summing to 56 s.", "r²SCAN+U single point, 4 runs (spin-polarised): from 7 s (30 atoms, 36 k-points, light settings) to 37 s (30 atoms, 144 k-points) on 16 vCPUs (AMD EPYC), summing to 64 s.", "r²SCAN+U relaxation (15 atoms, 72 k-points, spin-polarised, 5 steps): 13 s on 16 vCPUs (AMD EPYC).", "r²SCAN+U single point with band energies, 2 runs (30 atoms, 144 k-points, spin-polarised): 48 s (bands at 21 k-points) and 62 s (bands at 74 k-points) on 16 vCPUs (AMD EPYC).", "Together these used 54 vCPU-minutes."]}}